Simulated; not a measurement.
{"material": "amorphous SiO₂/largely crystalline HfO₂ with an oxide layer of 75% Yb and 25% In", "family": "dipole layers between amorphous silica and largely crystalline hafnia", "design": {"dopant": "Yb", "codopant": "In", "share": 25}, "added_cations_1e14_per_cm2": {"In": 1.81, "Yb": 5.44}, "method": "Learned potentials made this structure. NEP89 quenched the two films, and PET-MAD relaxed them, and then, with every mass set to 25 u, melted the middle of the stack at 5000 K, held it at 3200 K for 4.5 ps, cooled it to 1400 K in 9 ps and then to 100 K, and relaxed it. r²SCAN in VASP at 420 eV (PAW, Γ point, dipole correction) then relaxed it for up to 12 steps, towards 0.12 eV/Å. Atoms tagged 0 stayed where the potentials put them, and those tagged 2 moved as one body. A threshold shift is the vacuum step of a blank, which is the same stack with a layer of HfO₂, less this stack's. The learned potential is poor for open 4f shells, so it melted Lu in place of Yb, and only the DFT relaxation tells the two apart. There Yb is trivalent, with its 4f electrons held in the core, so their levels are left out of the gap. Our DFT code has no PAW file of Eu, Gd or Yb with 4f in the core, so VASP calculated these cells. The undoped ones are our DFT code's.", "check_against_measurements": {"summary": "This method missed its check against measured shifts twice. At first, against the stack with no layer, only three of La, Al, Y, Mg and Sc had the right sign, where four were asked. The blank was brought in after that, and Ti, Ta, Sr and three lanthanides were tried, the last with Y standing in for them in the melt. Differences between layers were then 0.32 V off (root mean square), where 0.25 was allowed and predicting no change gives 0.44. Against the blank, ten of the 11 shifts were too negative, and two of the three measured as positive weren't reproduced. The most negative shift was about twice the largest reported for it, and for the four new elements with negative measured shifts, differences were no better than predicting none. So the check supports a large change's direction, and not its size. Most measured doses are unknown, and two values are inferred from abstracts. The other elements, and the gap, thickness and energy, are unchecked.", "properties": {"threshold shift": {"bar": "missed, with differences between layers 0.32 V off, where 0.25 was allowed and predicting no change gives 0.44, and two of three measured positive shifts not reproduced", "least_change_taken_as_resolved": "0.75 V"}}}, "limits": "There is no silicon channel, gate metal or fixed charge, and the layer was put at the interface by hand. The potentials have no explicit long-range electrostatics. PET-MAD's energies favour large dipoles more than r²SCAN's do, so it probably exaggerates differences between layers. The slab's free faces can set its gap. The melt's height is fixed by an assumed volume for each oxide, which the added thickness mostly repeats.", "zero_of_the_shifts": "The blank only adds HfO₂ to HfO₂, which should shift nothing, yet its vacuum step lies 0.26 ± 0.05 V from that of the stack with no layer, for an unknown cause. So the zero of these shifts is unsure by about that much, and those from the blank were mostly more negative than the measured ones. This layer's mean shift is negative from the blank and positive from the stack with no layer, so the calculation doesn't show which way it moves a threshold.", "cells": 125, "threshold_shift_V": {"mean": -0.165, "standard_error": 0.072}, "added_thickness_angstrom": {"mean": 2.435, "standard_error": 0.025}, "slab_gap_r2SCAN_plus_HSE06_opening_eV": {"mean": 4.523, "standard_error": 0.059}, "energy_per_cation_from_crystalline_oxide_eV": {"mean": 0.207, "standard_error": 0.033}, "single_cells_shifts_V": [0.73, -0.36, -1.03, -0.27, -0.17, 1.02, -0.06, -1.5, -0.58, -0.96, 0.24, -0.44, -0.14, -0.53, -0.68, -0.97, -0.6, 0.14, -0.2, -1.32, -0.82, -0.78, 0.61, 0.6, -0.32, -0.27, -0.6, 0.28, 0.48, -0.22, 1.77, -0.87, 0.58, 1.18, 0.19, -0.1, 0.58, -0.44, -1.69, -0.1, -0.91, 0.06, -1.47, -1.38, -0.89, 0.18, -0.97, -1.24, 1.72, -1.11, -1.16, 0.71, 0.67, 1.3, -0.07, 0.01, -0.52, -1.01, -0.81, -0.06, 0.19, -0.98, -0.47, -0.57, 0.44, -0.7, -0.96, -0.73, -0.88, 0.64, 1.29, 0.02, -0.85, -1.11, 1.07, -0.26, 0.65, -0.75, -0.58, -0.16, -0.06, 0.04, -0.71, -0.59, 0.18, 0.75, -0.3, -0.39, 0.13, -0.17, -0.87, 1.23, 0.55, 0.23, -1.04, -0.27, -2.06, -0.0, 0.16, 0.44, 0.33, 0.35, -0.53, 2.14, 1.04, -0.2, -0.94, -1.14, -1.06, 0.43, -0.52, 0.35, 0.74, 0.22, -0.27, 0.71, -0.94, 1.16, 0.62, 0.72, -1.26, 1.32, 0.25, -0.21, -1.92], "report": "Means over 125 cells, each ± its standard error. Learned potentials melted, quenched and relaxed them, and r²SCAN relaxed their middles further.\nLeft out: 2 because the gap was under 0.2 eV; 1 because the run crashed or passed its time limit.\nThreshold shift from the blank: −0.17 ± 0.07 V. Single cells scatter by 0.80 V, with quartiles of −0.81, −0.20 and +0.35 V.\nThat is a dipole of −0.06 ± 0.03 D for each added cation, counted positive where the hafnia's side is positive.\nFrom the stack with no layer, the shift would be +0.10 ± 0.07 V. The check against measurements didn't settle which zero is better. The two zeros give opposite signs here.\nFormal ionic charges on the same atoms, with no electronic screening, would give +0.06 ± 0.28 V from the blank.\nNo measured shift was compared for In.\nNo measured shift was compared for Yb.\nIn: effective coordination number 4.6, with In–O bonds of 2.13 Å. Of its oxygens, 43% also bind Si and 55% Hf. Its depths have a standard deviation of 2.2 Å.\nYb: effective coordination number 5.2, with Yb–O bonds of 2.20 Å. Of its oxygens, 48% also bind Si and 57% Hf. Its depths have a standard deviation of 2.0 Å.\nAgainst the stack with no layer, Si–O–Si bridges change by −3.4 ± 0.2 a cell, and oxygens on just one Si by +6.9 ± 0.4. Against the blank, whose HfO₂ itself opens about two bridges, they change by −1.3 ± 0.2 and +2.8 ± 0.4.\nThickness added to the stack with no layer: +2.44 ± 0.02 Å. The melt was held 2.56 Å taller, by an assumed 35.2 Å³ for each added cation with its oxygen, so this thickness mostly repeats an input.\nGap of the whole slab: 4.52 ± 0.06 eV, against 5.09 in the blank. It is r²SCAN's mean of 3.44 eV, plus the 1.08 eV that HSE06 adds in 4 of the cells.\nIn r²SCAN the highest filled state lies 92% on O, with 27% in the two unmelted outer layers. In r²SCAN the lowest empty state lies 33% on O, 31% on In, 27% on Hf, 7% on Yb, with 18% in the two unmelted outer layers. A state's shares are of its weight inside VASP's PAW spheres, and another division would give other shares.\nEnergy to take in a cation from In₂O₃ (space group 206, relaxed in r²SCAN in VASP) and Yb₂O₃ (space group 206, relaxed in r²SCAN in VASP): +0.21 ± 0.03 eV. It includes what the fast quench leaves in the glass.\nThe learned potential is poor for open 4f shells, so it melted Lu in place of Yb, and only the DFT relaxation tells the two apart. The undoped ones are our DFT code's.\nr²SCAN's root mean square force on the melted atoms was 0.23 eV/Å before it relaxed them. The largest force left in a cell has a median of 0.20 eV/Å, and is at most 1.65.", "run_times": ["melt and quench of 2 cells with the learned potential PET-MAD, 64 runs (164 atoms): 4,088 to 6,541 s each on 4 vCPUs (AMD EPYC).", "r²SCAN relaxation in VASP, 127 runs (164 atoms): 902 to 9,894 s each on 16 vCPUs (AMD EPYC, Intel Xeon).", "HSE06 single point in VASP, 4 runs (164 atoms): 1,234 to 2,274 s each on 16 vCPUs (AMD EPYC).", "r²SCAN relaxation in VASP, with no result as it passed its time limit: 24,004 s on 16 vCPUs (AMD EPYC)."]}